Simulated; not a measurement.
{"formula": "ZrCrAl5", "space_group": "P4/mmm", "property": "magnetocrystalline anisotropy and orbital moments", "method": {"name": "r²SCAN with spin–orbit coupling, in the projected form, by second variation, summed by tetrahedra", "program": "dft", "known_error": "On 20 ferromagnetic metals in our tests, given their measured structures and orders, it had the measured easy direction for 16 and the anisotropy constant within a factor of two for 10, but another order can reverse its sign. r²SCAN has no unique form for spins that can tilt. On 60 random magnets with small cells, in the DFT code but with smearing, older PAW data and coarser k-meshes, the spin–orbit part in its multicollinear form, which we trust less, differed from the projected form's by a median of 21%, and had the other sign for 6. In the projected form, second variation came within 10% of self-consistent runs for 56 of the 58 of those that had both."}, "notes": ["The anisotropy is for 0 K, and includes the dipolar energy. We haven't tested the orbital moments against measurements.", "The remaining notes are on the crystal's structure and ground state.", "r²SCAN puts the magnetic metals Cr, Fe and Co too low in energy beside many of their compounds, so one that has been made can seem unstable, most of all where that element is among its competing phases.", "r²SCAN can give a metal moments that are too large, or that the real one lacks, and can choose the wrong order."], "caution": "Some of these results are doubtful; see the notes after them.", "structure": {"cell": {"a": 4.192, "c": 6.852}, "sites": [["Zr", "1a", 0, 0, 0], ["Cr", "1b", 0, 0, 0.5], ["Al", "1c", 0.5, 0.5, 0], ["Al", "4i", 0, 0.5, 0.2956]], "relaxed_in": "r²SCAN", "starting_structure": "a guess, made by putting other elements into a known structure and scaling its cell"}, "values": {"anisotropy_constant_MJ_per_m3": 0.008, "anisotropy_energy_meV_per_magnetic_atom": 0.006, "easy_axis": "c", "direction_is_clear_of_the_k_point_error": false, "spin_magnetisation_T": 0.25, "orbital_moments_μB": {"spins along c": {"Zr": -0.002, "Cr": -0.005}, "spins along a": {"Zr": -0.001, "Cr": 0.001}}}, "ground_state": {"method": "r²SCAN", "program": "dft", "energy_above_hull_meV_per_atom": 122, "magnetic_order": "ferromagnetic"}, "notes_on_the_results": {"notes": ["Spin–orbit coupling is added to the collinear state by second variation. In r²SCAN the spin moments within atomic spheres are Zr −0.07, Cr 2.60 μB.", "The easy axis comes out as c. Spins at right angles to it, along a, cost 0.0060 meV per magnetic atom more, so K = 0.0080 MJ/m³, to within about 0.0045 from the k-points and how they are summed. K is too near its error, so which direction is easier isn't settled.", "In meV per magnetic atom, the energy along a less that along c is made of +0.0278 from spin–orbit coupling in second variation with smearing, −0.0018 from removing the smearing and −0.0200 from the dipolar fields between the atoms (without a sample's shape). Half the change in each element's spin–orbit energy is Zr −0.0069, Cr +0.0271, Al +0.0080. That splits what two elements cause together equally between them, and would add up to the first part if second order were exact.", "Orbital moments are means over a site's atoms, projected on orthogonalised (Löwdin) atomic orbitals, in second variation, and positive where parallel to the atom's spin.", "The anisotropy field 2|K|/M would be 0.080 T and the hardness 0.40, but no field, magnetic hardness or energy product is given as a value, since K's sign isn't settled.", "The dipolar part is summed over the spin density of the run without spin–orbit coupling. It leaves out each atom's field on itself, taking an atom to be all the points that lie nearest to it. With touching spheres as the atoms, it would be −0.0225 meV per magnetic atom, in place of −0.0200.", "In its projected form, r²SCAN sees the spin density only along the direction that is being tested, so a tilt of the spins away from that direction has no exchange field.", "The finest k-mesh has 3,456 points. The directions' energies are summed on it by tetrahedra, which have no smearing but converge more slowly with the k-mesh. The density, the spin and orbital moments and the elements' shares have a Gaussian smearing of 0.1 eV. The PAW data and the cutoff, of 528 eV, are the defaults of the DFT code."]}, "run_times": {"this_property": ["r²SCAN single point (7 atoms, 432 k-points, spin-polarised): 12 s on 4 vCPUs (Intel Xeon).", "NumPy and SciPy, dipolar sum over the spin density: 3 s on 4 vCPUs (Intel Xeon).", "r²SCAN single point with force-theorem magnetic anisotropy, continued from the converged state (7 atoms, 432 k-points, 3,456-point k-mesh for the non-self-consistent bands, spin-polarised): 71 s on 4 vCPUs (Intel Xeon).", "Together these used 5.7 vCPU-minutes."]}}